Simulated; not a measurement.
{"formula": "Fr2NaAlH6", "space_group": "Fm-3m", "property": "refractive index and optical absorption", "method": {"name": "r²SCAN by independent particles, moved to HSE06's gap, without excitons, local fields, phonons or spin–orbit coupling", "program": "dft", "known_error": "In our tests on 54 crystals with direct gaps over 1.2 eV, it missed the refractive index measured below the gap by 3% on average, while Abbe numbers were about a quarter too high, and absorption near the edge was often only half the measured."}, "notes": ["The onsets share the error of HSE06's gap. In our tests on 150 semiconductors to which it gave 1 to 4 eV, HSE06 missed the measured gap by 0.3 eV on average, and was up to about 1 eV too narrow in ionic ones.", "The remaining notes are on the crystal's structure and ground state.", "Nearly all the compounds of Fr from which the hull is built are copies of like elements' compounds, so a missing competing phase is likelier than usual.", "The gap in r²SCAN is typically 20 to 30% too narrow, by our tests."], "values": {"refractive_index_at_long_wavelengths": 1.89, "electronic_permittivity": 3.58, "refractive_index_at_589_nm": 1.95, "abbe_number": 22, "onset_of_direct_absorption_at_1_per_μm_eV": 4.28, "onset_above_band_gap_eV": 1.41, "onset_of_direct_absorption_at_10_per_μm_eV": 4.63, "direct_absorption_at_589_nm_per_μm": 0, "efficiency_of_an_ideal_solar_cell_0.5_μm_thick_by_direct_absorption_percent": 0.1}, "structure": {"cell": {"a": 8.753}, "sites": [["Fr", "8c", 0.25, 0.25, 0.25], ["Na", "4a", 0, 0, 0], ["Al", "4b", 0.5, 0.5, 0.5], ["H", "24e", 0.2948, 0, 0]], "relaxed_in": "r²SCAN", "starting_structure": "a guess, made by putting other elements into another crystal's structure, with its cell estimated from like compounds, by learned potentials and a fit to DFT's volumes"}, "ground_state": {"method": "r²SCAN", "program": "dft", "energy_above_hull_meV_per_atom": 9, "magnetic_order": "none"}, "notes_on_the_results": {"notes": ["Every transition is moved up by 0.43 eV, which makes the least direct gap 3.23 eV, as in HSE06. The band gap in HSE06 is 2.87 eV, and without phonons nothing is absorbed between the two.", "The transition across r²SCAN's least direct gap, at Γ, is forbidden or nearly so: its Kane energy 2|p|²/m is under 0.01 eV. The first transition at that point whose mean Kane energy is 1 eV or more lies 1.96 eV higher.", "Direct absorption that is under 1 per μm, but can still matter in a thick piece, begins at the least direct gap of 3.23 eV.", "Up to 10 eV, the mean ε₂, smoothed by 0.1 eV, has a peak of 6.3 at 6.8 eV.", "Sunlight (AM1.5G) offers 2.6 mA/cm² above the band gap of 2.87 eV, of which a film 500 nm thick on a mirror, with no reflection at its front, absorbs 0.0 by direct transitions. With only the radiative loss of a perfect absorber with that gap, a film's efficiency would be 0.1%. With so indirect a gap a real film also absorbs with a phonon's help, as silicon does, and could be far more efficient."]}, "run_times": {"this_property": ["HSE06 single point (10 atoms, 4×4×4 k-mesh): 8 s on 16 vCPUs (Intel Xeon).", "r²SCAN single point with independent-particle optics, 2 runs (10 atoms, 5×5×5 k-mesh): 10 s (1 k-point for the optics, 18 empty bands) and 49 s (35 empty bands, k·p interpolation between the k-points) on 4 vCPUs (Intel Xeon).", "Together these used 6.1 vCPU-minutes."]}}